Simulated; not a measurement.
{"formula": "K2PaTaO6", "space_group": "P4mm", "property": "electric field gradients and quadrupole couplings", "method": {"name": "r²SCAN", "program": "dft", "known_error": "In our tests on 74 crystals, 83 quadrupole couplings of various elements lay typically 10% from the measured ones, and within 25% four times in five, though small ones can be far off."}, "notes": ["The gradients are for atoms at rest. Vzz is the tensor's principal value of largest size. A coupling is the size of eQVzz/h, for the isotope's tabulated quadrupole moment Q (Stone, IAEA, INDC(NDS)-0833, 2021). A site's number counts its element's sites in the structure's order. The gradients are calculated with harder PAW data than usual, which can change the gradients at elements other than Pa by about a tenth.", "Spin–orbit coupling is left out, which can move the gradients at and beside Pa and Ta. In our tests it moved some heavy elements' by next to nothing, and Bi's in Bi₂Se₃ by over half.", "The remaining notes are on the crystal's structure and ground state.", "Few compounds of Pa have been made, so a missing competing phase is likelier than usual.", "Where empty 5f levels set the gap, that in r²SCAN can be far narrower than a hybrid functional's, and we haven't tested it against measurement.", "With spin–orbit coupling a gap in r²SCAN is usually too narrow, so it needn't be nearer the real one than the gap without."], "values": {"sites": {"K": {"Vzz_1e21_V_per_m2": -0.83, "asymmetry": 0.64, "isotope": "39K", "quadrupole_coupling_size_MHz": 1.2, "highest_NQR_line_MHz": 0.642}, "Pa": {"Vzz_1e21_V_per_m2": 0.74, "asymmetry": 0.0, "Vzz_axis": "along c (towards a neighbouring O)"}, "Ta": {"Vzz_1e21_V_per_m2": 25.3, "asymmetry": 0.0, "isotope": "181Ta", "quadrupole_coupling_size_MHz": 1941, "highest_NQR_line_MHz": 416}, "O1": {"Vzz_1e21_V_per_m2": 0.051, "asymmetry": 0.0, "isotope": "17O", "quadrupole_coupling_size_MHz": 0.032, "highest_NQR_line_MHz": 0.009}, "O2": {"Vzz_1e21_V_per_m2": 1.26, "asymmetry": 0.0, "isotope": "17O", "quadrupole_coupling_size_MHz": 0.781, "highest_NQR_line_MHz": 0.234}, "O3": {"Vzz_1e21_V_per_m2": 1.39, "asymmetry": 0.22, "isotope": "17O", "quadrupole_coupling_size_MHz": 0.863, "highest_NQR_line_MHz": 0.256}}}, "structure": {"cell": {"a": 5.869, "c": 4.303}, "sites": [["K", "2c", 0.5, 0, 0], ["Pa", "1a", 0, 0, 0.4802], ["Ta", "1b", 0.5, 0.5, 0.5333], ["O", "1a", 0, 0, 0.979], ["O", "1b", 0.5, 0.5, 0.9596], ["O", "4d", 0.2625, 0.2625, 0.4723]], "relaxed_in": "r²SCAN", "starting_structure": "a calculated one from the Alexandria database"}, "ground_state": {"method": "r²SCAN", "program": "dft", "energy_above_hull_meV_per_atom": 18, "magnetic_order": "none"}, "run_times": {"this_property": ["r²SCAN single point with electric field gradients (10 atoms, 250 k-points, 800 eV cutoff): 43 s on 4 vCPUs (Intel Xeon)."]}}